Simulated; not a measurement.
{"formula": "Al2SbAs", "space_group": "P-4m2", "property": "lattice thermal conductivity", "of": {"temperature_K": 600}, "method": {"name": "the phonons' Boltzmann equation with three-phonon, four-phonon and isotope scattering, and wave-like tunnelling between branches, on forces from r²SCAN+rVV10", "program": "The DFT code, phono3py 4.13 and FourPhonon 1.3, with our own scripts for the force constants", "known_error": "In our test of r²SCAN near 300 K on 44 crystals that are bonded in three dimensions, it lay typically 13% above single crystals' measured values and 50% above polycrystals', and one in ten was off by a factor of 2."}, "notes": ["The conductivity is the ordered model's. Scattering by disorder is left out, so the disordered alloy's may be several times lower, above all where it mixes unlike masses.", "The conductivity is a mean over directions, for the perfect lattice as it is at 0 K, whether or not that survives to this temperature.", "The force constants were fitted to the forces in 128 randomly displaced supercells, with Born charges found by perturbation theory with r²SCAN.", "The strongest bonds set the cubic forces' share, which says little of a loosely held atom.", "The carriers' medians are weighted by the heat that each mode carries, and that of the free path needn't be the product of the other two. These medians follow whichever modes still carry the heat, so more scattering can raise them.", "Branches are counted from the lowest at each wavevector.", "The phonons' mesh has 3,757 wavevectors, and a listed mode's share of the heat is that of all its equivalent wavevectors together. The modes nearest Γ also stand for the longer waves that the mesh misses, so their shares, and those of the lowest frequencies, depend on the mesh. The four-phonon rates are sampled at random, so the lifetime and share of a mode that is scattered mostly that way can be far off.", "The grains' walls are taken to scatter every phonon.", "Wavevectors q are in the reciprocal axes of the conventional cell.", "The values leave out spin–orbit coupling.", "The remaining notes are on the crystal's structure and ground state.", "Without spin–orbit coupling, a narrow gap in r²SCAN+rVV10 of a compound of Sb, Te, Hg or Tl can be too wide as well as too narrow.", "With spin–orbit coupling a gap in r²SCAN+rVV10 is usually too narrow, so it needn't be nearer the real one than the gap without."], "values": {"conductivity_W_per_m_K": 21, "conductivity_by_axis_W_per_m_K": {"a": 22, "b": 22, "c": 18}, "isotopically_pure_conductivity_W_per_m_K": 21, "conductivity_in_100_nm_grains_W_per_m_K": 9.6, "lattice_thermal_diffusivity_mm2_per_s": 13, "isochoric_heat_capacity_MJ_per_m3_K": 1.56, "heat_carriers": {"median_free_path_nm": 130, "median_speed_km_per_s": 2.6, "median_lifetime_ps": 49, "percent_of_heat_capacity_that_carries_half_the_heat": 1.9}, "frequency_below_which_heat_is_carried_cm-1": {"50%": 58, "90%": 111}, "percent_of_heat_by_frequency_cm-1": {"0 to 20": 6, "20 to 40": 20, "40 to 60": 28, "60 to 80": 18, "80 to 100": 13, "100 to 120": 9, "120 to 140": 3, "over 140": 4}, "percent_of_heat_by_branch": {"1": 27, "2": 29, "3": 24, "4": 10, "5": 8, "6": 1, "7 to 12": 2}, "modes_that_carry_the_most_heat": [{"branch": 3, "at": "q = (1/17, 0, 1/13)", "equivalent_wavevectors": 8, "frequency_cm-1": 36, "speed_km_per_s": 5.6, "lifetime_ps": 110, "percent_of_heat": 2.2}, {"branch": 3, "at": "q = (1/17, 0, 0)", "equivalent_wavevectors": 4, "frequency_cm-1": 26, "speed_km_per_s": 5.4, "lifetime_ps": 180, "percent_of_heat": 2.0}, {"branch": 3, "at": "q = (1/17, 1/17, 1/13)", "equivalent_wavevectors": 8, "frequency_cm-1": 42, "speed_km_per_s": 5.0, "lifetime_ps": 110, "percent_of_heat": 1.6}, {"branch": 2, "at": "q = (1/17, 0, 1/13)", "equivalent_wavevectors": 8, "frequency_cm-1": 18, "speed_km_per_s": 2.9, "lifetime_ps": 270, "percent_of_heat": 1.4}, {"branch": 2, "at": "q = (1/17, 0, 0)", "equivalent_wavevectors": 4, "frequency_cm-1": 17, "speed_km_per_s": 3.5, "lifetime_ps": 290, "percent_of_heat": 1.4}, {"branch": 3, "at": "q = (2/17, 1/17, 1/13)", "equivalent_wavevectors": 16, "frequency_cm-1": 60, "speed_km_per_s": 4.9, "lifetime_ps": 55, "percent_of_heat": 1.3}, {"branch": 1, "at": "q = (1/17, 0, 1/13)", "equivalent_wavevectors": 8, "frequency_cm-1": 17, "speed_km_per_s": 2.6, "lifetime_ps": 290, "percent_of_heat": 1.2}, {"branch": 1, "at": "q = (2/17, 1/17, 1/13)", "equivalent_wavevectors": 16, "frequency_cm-1": 32, "speed_km_per_s": 3.1, "lifetime_ps": 120, "percent_of_heat": 1.2}], "heat_capacity_weighted_anharmonic_linewidth_percent_of_frequency": 0.72, "cubic_forces_at_classical_thermal_displacements_percent_of_harmonic": 24, "four_phonon_percent_of_heat_carrying_phonons_scattering": 29, "tunnelling_percent_of_conductivity": 0}, "structure": {"cell": {"a": 4.177, "c": 5.92}, "sites": [["Al", "2g", 0, 0.5, 0.2692], ["Sb", "1a", 0, 0, 0], ["As", "1c", 0.5, 0.5, 0.5]], "relaxed_in": "r²SCAN+rVV10", "starting_structure": "an ordered model of a disordered alloy, made by putting other elements into a structure from the Materials Project or the Crystallography Open Database and relaxing it with the learned potential PET-OMat"}, "ground_state": {"method": "r²SCAN+rVV10", "program": "dft", "energy_above_hull_meV_per_atom": 37, "magnetic_order": "none"}, "notes_on_the_results": {"notes": ["The conductivity would be 51% higher without four-phonon scattering, and unchanged in the relaxation-time approximation.", "Our own correction for the longest sound waves, which phono3py's mesh samples poorly, gives 7% of the conductivity.", "A separate calculation of its harmonic spectrum, by frozen waves, found no imaginary mode at its own wavevectors."]}, "run_times": {"this_property": ["Drawing of randomly displaced supercells: 1 s on 4 vCPUs (AMD EPYC).", "r²SCAN+rVV10 single point, 40 runs: from 6 s (32 atoms, 2×2×2 k-mesh) to 18 s (32 atoms, 3×3×3 k-mesh) on 16 vCPUs (AMD EPYC), summing to 5.9 min.", "r²SCAN+rVV10 single point, 92 runs: from 6 s (16 atoms, 12 k-points) to 18 s (28 atoms, 9 k-points) on 4 vCPUs, summing to 20 min.", "r²SCAN DFPT permittivity and Born charges with their ground state (4 atoms, 216 k-points, 1,000-point k-mesh for the density and further k-points of its own for the field's response): 42 s on 4 vCPUs (AMD EPYC).", "phono3py and FourPhonon, phonon Boltzmann transport with three-phonon scattering and randomly sampled four-phonon processes, after a fit of force constants to given forces (4 atoms, 3,757 three-phonon q-points): 2.5 min on 16 vCPUs (Intel Xeon).", "Together these used 3.6 vCPU-hours."]}}